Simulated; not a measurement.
{"formula": "Mg2ZnO3", "space_group": "P-3m1", "property": "band gap under pressure", "method": {"name": "r²SCAN, from cells of slightly less and more volume with the shape and atoms relaxed, at 0 K", "program": "dft", "known_error": "In our tests of r²SCAN on nine mostly stiff crystals without moments, the gap's dE/d ln V was on average 1.0 eV from the measured one and its dE/dP 7 meV per GPa, though a soft crystal's error per GPa can be many times that."}, "notes": ["The remaining notes are on the crystal's structure and ground state.", "The gap in r²SCAN is typically 20 to 30% too narrow, by our tests."], "caution": "The crystal's structure or ground state is in some doubt; see the notes after the results.", "structure": {"cell": {"a": 2.991, "c": 7.307}, "sites": [["Mg", "2d", "1/3", "2/3", 0.3341], ["Zn", "1a", 0, 0, 0], ["O", "1b", 0, 0, 0.5], ["O", "2d", "1/3", "2/3", 0.8283]], "relaxed_in": "r²SCAN", "starting_structure": "a calculated one from the Materials Project"}, "values": {"gap_slope_with_pressure_meV_per_GPa": 41.9, "gap_slope_with_log_volume_eV": -7.33, "least_direct_gap_slope_with_log_volume_eV": -7.39, "hydrostatic_bulk_modulus_GPa": 175}, "ground_state": {"method": "r²SCAN", "program": "dft", "energy_above_hull_meV_per_atom": 34, "band_gap_eV": 3.9, "magnetic_order": "none"}, "notes_on_the_results": {"notes": ["With 2% less and more volume (steps of 0.02 in ln V), and the shape and atoms relaxed, the pressure changes by +3.64 and −3.35 GPa, which is a bulk modulus of 175 GPa. Each 1% of volume changes a by 0.34% and c by 0.33%.", "The r²SCAN gap changes by +148 meV when squeezed and by −145 meV when stretched, so dE/d ln V is −7.33 eV and dE/dP is 41.9 meV per GPa.", "The least direct gap changes by +149 meV when squeezed and by −146 meV when stretched, so its dE/d ln V is −7.39 eV and its dE/dP is 42.3 meV per GPa.", "The remaining notes are on the crystal's structure and ground state.", "Learned potentials relaxed some other structures of this formula and put them higher, and DFT didn't calculate them, so one may still be lower."]}, "run_times": {"this_property": ["r²SCAN relaxation in a fixed cell, 5 runs (6 atoms, 735 k-points): from 6 s (1 step) to 10 s (4 steps) on 4 vCPUs (AMD EPYC), summing to 37 s.", "r²SCAN single point with band energies, 3 runs (6 atoms, bands at 58 k-points): from 6 s (243 k-points) to 6 s (144 k-points) on 4 vCPUs (AMD EPYC), summing to 18 s.", "Together these used 3.7 vCPU-minutes."]}}